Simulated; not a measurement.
{"formula": "RbLiNpBr6", "space_group": "P-31c", "property": "electric field gradients and quadrupole couplings", "method": {"name": "r²SCAN+U (U = 1 eV on Np)", "program": "dft", "known_error": "In our tests on 74 crystals, none a known magnet or with a U, 83 quadrupole couplings lay typically 10% from the measured ones, but small ones can be far off, and in four salts with nearly degenerate d orbitals Fe's Mössbauer splittings were mostly 1.6 to 3 times too large."}, "notes": ["The gradients are for atoms at rest. Vzz is the tensor's principal value of largest size. A coupling is the size of eQVzz/h, for the isotope's tabulated quadrupole moment Q (Stone, IAEA, INDC(NDS)-0833, 2021).", "Spin–orbit coupling is left out, which can move the gradients at and beside Np. In our tests it moved some heavy elements' by next to nothing, and Bi's in Bi₂Se₃ by over half.", "The gradients are those of the magnetic state, whose order, uneven filling of the orbitals or slight distortion can give a site a gradient or an asymmetry that the structure's symmetry forbids. Where it makes a site's atoms differ, the largest is given. An NQR line leaves out the hyperfine field of that order, which would split it.", "The remaining notes are on the crystal's structure and ground state.", "The ground state's moments on neptunium are the spins alone, without the orbital moments that spin–orbit coupling brings. The real moments on neptunium, and their order, may be quite different, or they may vanish.", "With spin–orbit coupling a gap in r²SCAN+U is usually too narrow, so it needn't be nearer the real one than the gap without.", "r²SCAN+U can choose the wrong magnetic order, or give one to a crystal that really has none."], "caution": "The crystal's structure or ground state is in some doubt; see the notes after the results.", "structure": {"cell": {"a": 7.128, "c": 15.408}, "sites": [["Rb", "2b", 0, 0, 0], ["Li", "2c", "1/3", "2/3", 0.25], ["Np", "2d", "2/3", "1/3", 0.25], ["Br", "12i", -0.0007, 0.3638, 0.647]], "relaxed_in": "r²SCAN+U (U = 1 eV on Np)", "starting_structure": "a calculated one from the Alexandria database"}, "values": {"sites": {"Rb": {"Vzz_1e21_V_per_m2": -1.97, "asymmetry": 0.0, "isotope": "87Rb", "quadrupole_coupling_size_MHz": 6.37, "highest_NQR_line_MHz": 3.19}, "Li": {"Vzz_1e21_V_per_m2": 0.0}, "Np": {"Vzz_1e21_V_per_m2": null}, "Br": {"Vzz_1e21_V_per_m2": 10.8, "asymmetry": 0.6, "Vzz_axis": "towards a neighbouring Np", "isotope": "79Br", "quadrupole_coupling_size_MHz": 80.6, "highest_NQR_line_MHz": 42.7}}}, "ground_state": {"method": "r²SCAN+U", "program": "dft", "energy_above_hull_meV_per_atom": 16, "magnetic_order": "ferromagnetic", "kind_of_order_is_decided_in_this_method": false}, "notes_on_the_results": {"notes": ["In 10²¹ V/m², Vzz comes out as +0.38 (asymmetry 0.00) at Np. That isn't given as a value, since the f shell may be partly filled, and this calculation can't be relied on for which of its orbitals are filled.", "By Löwdin's projections, Br's p orbital along the axis of Vzz holds 1.71 electrons, and the two across it 1.86 each on average. These counts move charge from anions to cations, so they compare only between sites with like neighbours, and to about 0.03 electron. In our tests an imbalance of under 0.2 electron followed the gradient poorly.", "At Li, Vzz is under 0.005 in size, and is counted as zero.", "The remaining notes are on the crystal's structure and ground state.", "The magnetic order is undecided, since the lowest states are too close to rank with confidence. The spins lie 7.1 Å or more apart and hardly couple, so they would be paramagnetic at all but the lowest temperatures.", "The electrons with a U may settle in several states, and this is the lowest that a search found in this cell."]}, "run_times": {"this_property": ["r²SCAN+U single point with electric field gradients (18 atoms, 75 k-points, spin-polarised): 31 s on 16 vCPUs (Intel Xeon).", "r²SCAN+U single point (18 atoms, 75 k-points, spin-polarised): 53 s on 16 vCPUs (Intel Xeon).", "Together these used 22 vCPU-minutes."]}}